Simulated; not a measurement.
{"series": "The residual resistivity of CoSi2 (fluorite) with Zn on sites of Co", "what_changes": "their number", "about": "These values are gathered from the members' own records, and the series may have further members that aren't given here. A pair of members is compared in the methods that have both. The methods disagree on it if two put it in opposite orders, each by more than any stated margin, and it's otherwise too close to tell if one is within that margin. Signs are counted likewise. A percentage is null where the mean size is within the margin. Agreement between methods doesn't show that they're right.", "quantities": [{"quantity": "the residual resistivity, in µΩ·cm", "methods_and_checks": ["The Kubo–Greenwood formula on plane-wave DFT in VASP, with our own extrapolation from an added scattering rate η to none, in three random supercells of about 200 sites, with their atoms at rest after relaxations by a learned potential and then PBEsol. The cells' scatter leaves a value unsure by several per cent or more, in all the methods alike, so close members' order is unsure. We didn't calculate whether a crystal would hold so much disorder. We compared about 680 of our results with about 3 defects for each 100 sites, in PBEsol, with the dilute limit by another method and program, which they needn't match exactly. In hosts with ample carriers, about 530 defects with no spin gave a median of 0.99 times that limit, with four fifths between 0.78 and 1.22 times, and all between 0.3 and 2.5. Another 70 weak scatterers, whose limit is under 5 µΩ·cm, gave 0.8 to 2.3 times, and 34 that were run with spin 0.2 to 1.9. In semimetals and other hosts with few carriers, 46 gave 0.1 to 3.3 times. That leaves out the cases that we call unresolved and ten whose guests lay in another place, and no larger amount was compared. The functionals share these errors, so their spread is no bound on them. This method narrowly passed its lab check on crystals. r²SCAN (or PBEsol, for three with moments) was off by a factor of 1.32 on average, where our limit for passing is 1.35, against the measured residual resistivities of 21 crystals with 2 to 26% of vacancies or solutes. It gave 0.6 to 1.3 times the measured value, but 3.5 times for one nitride whose perfect crystal is unstable. It put in the right order all ten pairs that differ only in amount, and whose measured values differ by over 20%. None had interstitials or exchanged atoms, and none was of NiAl, TiN, Ru, Mo, Rh or Ir."], "members": [{"member": "2.9 for each 100 of all its sites, which is 9% of its Co sites", "note": "In r²SCAN, PBEsol and LDA a higher range of η moves the value by over 20%.", "r²SCAN": 7.8, "PBEsol": 7.8, "LDA": 7.8}, {"member": "5.8 for each 100 of all its sites, which is 17% of its Co sites", "note": "In r²SCAN, PBEsol and LDA the cells differ so much that the value is over 15% unsure. In r²SCAN, PBEsol and LDA a higher range of η moves the value by over 20%.", "r²SCAN": 20.2, "PBEsol": 19.3, "LDA": 19.4}], "agreement": {"margin": 2.0, "all methods": {"on_each_member's_sign": {"agree": 2, "disagree": 0}, "on_each_pair's_order": {"agree": 1, "disagree": 0}}, "PBEsol against r²SCAN": {"on_each_member's_sign": {"agree": 2, "disagree": 0}, "on_each_pair's_order": {"agree": 1, "disagree": 0}, "mean_difference": -0.45, "mean_absolute_difference_as_percent_of_the_mean_size": 3.2, "mean_absolute_difference_in_changes_between_members_as_percent_of_their_mean_size": 7.3}, "LDA against r²SCAN": {"on_each_member's_sign": {"agree": 2, "disagree": 0}, "on_each_pair's_order": {"agree": 1, "disagree": 0}, "mean_difference": -0.4, "mean_absolute_difference_as_percent_of_the_mean_size": 2.9, "mean_absolute_difference_in_changes_between_members_as_percent_of_their_mean_size": 6.5}}}]}